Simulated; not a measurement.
{"formula": "La3Au4In7", "space_group": "C2/m", "property": "Bader charges", "method": {"name": "r²SCAN, with Bader's analysis of the density", "program": "our DFT code", "known_error": "In our tests on over 100 crystals, our DFT code's and VASP's mean charges of an element differed by 0.01 e in the median, and by about 0.3 e at most, in perchlorates, where our DFT code's match a calculation with all the electrons."}, "notes": ["Sites are numbered by element in the order of the structure's list, and are given only where an element's atoms differ by 0.05 e or more.", "A Bader charge is not an oxidation state: in a salt it's usually smaller, and in an alloy it also counts how the atoms share the space.", "Our own script averages the atoms' charges, and gives any maximum of the density on a bond between two like atoms of a non-metal or metalloid to those atoms.", "Electrons between the atoms, as in an electride, count as an atom's unless the density has a maximum there.", "The values leave out spin–orbit coupling."], "structure": {"cell": {"a": 17.389, "b": 4.635, "c": 10.503, "beta": 126.32}, "sites": [["La", "2a", 0, 0, 0], ["La", "4i", 0.3121, 0, 0.3071], ["Au", "4i", 0.1292, 0, 0.8518], ["Au", "4i", 0.3475, 0, 0.7319], ["In", "2c", 0, 0, 0.5], ["In", "4i", 0.1616, 0, 0.4303], ["In", "4i", 0.3246, 0, 0.9671], ["In", "4i", 0.4972, 0, 0.7094]], "relaxed_in": "r²SCAN", "starting_structure": "a calculated one from the Alexandria database"}, "values": {"mean_charges_e": {"La": 1.53, "Au": -1.29, "In": 0.08}, "charges_of_unlike_sites_e": {"La1": 1.65, "La2": 1.47, "Au1": -1.23, "Au2": -1.35, "In1": -0.11, "In2": 0.05, "In3": 0.22, "In4": 0.06}, "mean_basin_volumes_Å3": {"La": 23.5, "Au": 27.6, "In": 22.8}}, "ground_state": {"method": "r²SCAN", "program": "our DFT code", "energy_above_hull_meV_per_atom": 0, "magnetic_order": "none"}, "run_times": {"this_property": ["Our DFT code, r²SCAN single point with Bader charges (14 atoms, 288 k-points): 32 s on 16 vCPUs (AMD EPYC)."]}}